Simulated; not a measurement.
{"formula": "C3H6N14O2", "space_group": "P-1", "property": "Bader charges", "method": {"name": "r²SCAN+rVV10, with Bader's analysis of the density", "program": "our DFT code", "known_error": "In our tests on over 100 crystals, our DFT code's and VASP's mean charges of an element differed by 0.01 e in the median, and by about 0.3 e at most, in perchlorates, where our DFT code's match a calculation with all the electrons."}, "notes": ["Sites are numbered by element in the order of the structure's list, and are given only where an element's atoms differ by 0.05 e or more.", "A Bader charge is not an oxidation state: in a salt it's usually smaller, and in an alloy it also counts how the atoms share the space.", "Our own script averages the atoms' charges, and gives any maximum of the density on a bond between two like atoms of a non-metal or metalloid to those atoms.", "The remaining notes are on the crystal's structure and ground state.", "The gap in r²SCAN+rVV10 is typically 20 to 30% too narrow, by our tests."], "values": {"mean_charges_e": {"C": 1.3, "H": 0.53, "O": -0.66, "N": -0.41}, "charges_of_unlike_sites_e": {"C1": 1.78, "C2": 1.06, "C3": 1.05, "H1": 0.66, "H2": 0.5, "H3": 0.57, "H4": 0.54, "H5": 0.47, "H6": 0.46, "N1": -0.87, "N2": -1.33, "N3": -0.04, "N4": -0.51, "N5": -0.08, "N6": -0.26, "N7": -0.7, "N8": -0.04, "N9": -0.7, "N10": -0.09, "N11": -0.1, "N12": -0.22, "N13": -0.11, "N14": -0.69}, "mean_basin_volumes_Å3": {"C": 5.8, "H": 2.4, "O": 15.3, "N": 12.2}}, "structure": {"cell": {"a": 7.453, "b": 8.441, "c": 8.401, "alpha": 85.29, "beta": 87.69, "gamma": 63.61}, "sites": [["C", "2i", -0.0084, 0.277, 0.1378], ["C", "2i", 0.3739, 0.155, 0.612], ["C", "2i", 0.4315, 0.2597, 0.4987], ["H", "2i", 0.0815, 0.7859, 0.4443], ["H", "2i", 0.0831, 0.0181, 0.1071], ["H", "2i", 0.1101, 0.4084, 0.2806], ["H", "2i", 0.2517, 0.0621, 0.21], ["H", "2i", 0.3148, 0.6573, 0.1362], ["H", "2i", 0.3612, 0.756, 0.9702], ["O", "2i", 0.0342, 0.2589, 0.5326], ["O", "2i", 0.2334, 0.835, 0.4155], ["N", "2i", 0.0004, 0.4135, 0.2023], ["N", "2i", 0.1191, 0.1096, 0.1485], ["N", "2i", 0.1615, 0.4335, 0.8419], ["N", "2i", 0.1809, 0.6464, 0.9459], ["N", "2i", 0.1897, 0.0456, 0.7427], ["N", "2i", 0.1924, 0.1567, 0.6219], ["N", "2i", 0.2527, 0.736, 0.0345], ["N", "2i", 0.2728, 0.4681, 0.929], ["N", "2i", 0.323, 0.3723, 0.3798], ["N", "2i", 0.3689, 0.9743, 0.8041], ["N", "2i", 0.3836, 0.6301, 0.6288], ["N", "2i", 0.3859, 0.7423, 0.5076], ["N", "2i", 0.4394, 0.437, 0.305], ["N", "2i", 0.4855, 0.0384, 0.7271]], "relaxed_in": "r²SCAN+rVV10", "starting_structure": "a calculated one from the Materials Cloud three-dimensional crystals database, as copied in the data set Massive Atomic Diversity"}, "ground_state": {"method": "r²SCAN+rVV10", "program": "our DFT code", "energy_above_hull_meV_per_atom": 469, "magnetic_order": "none"}, "run_times": {"this_property": ["Our DFT code, r²SCAN+rVV10 single point with Bader charges (50 atoms, 96 k-points): 35 s on 16 vCPUs (Intel Xeon)."]}}